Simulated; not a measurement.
{"formula": "Y2Ni4ZnSn3", "space_group": "P-4m2", "property": "Mössbauer parameters", "of": {"nucleus": "119Sn"}, "method": {"name": "r²SCAN", "program": "dft", "known_error": "In our tests its isomer shifts missed 27 measured ones by 0.12 mm/s on average, and its splittings were typically a quarter off, and too large for tin(II)."}, "notes": ["The parameters are for atoms at rest. Velocities are for the γ ray of 23.87 keV. The splitting has the sign of eQVzz, for the excited level's tabulated quadrupole moment Q of −132 mb (Stone, IAEA, INDC(NDS)-0833, 2021). A site's number counts its element's sites in the structure's order.", "The isomer shift is against CaSnO₃ or SnO₂, from the density at the nucleus by a straight line that is fitted to the measured shifts of 27 sites. How well it ranks similar crystals hasn't been tested.", "Spin–orbit coupling is left out, which can move the gradients at and beside Sn. In our tests it moved some heavy elements' by next to nothing, and Bi's in Bi₂Se₃ by over half."], "values": {"sites": {"Sn1": {"isomer_shift_mm_per_s": 1.61, "quadrupole_splitting_mm_per_s": 0.24, "Vzz_1e21_V_per_m2": -2.91, "asymmetry": 0, "Vzz_axis": "along c"}, "Sn2": {"isomer_shift_mm_per_s": 1.63, "quadrupole_splitting_mm_per_s": -0.05, "Vzz_1e21_V_per_m2": 0.63, "asymmetry": 0.59, "Vzz_axis": "at right angles to c"}}, "mean_isomer_shift_mm_per_s": 1.62}, "structure": {"cell": {"a": 4.255, "c": 10.111}, "sites": [["Y", "2g", 0, 0.5, 0.2499], ["Ni", "1a", 0, 0, 0], ["Ni", "1b", 0.5, 0.5, 0], ["Ni", "2g", 0, 0.5, 0.6259], ["Zn", "1c", 0.5, 0.5, 0.5], ["Sn", "1d", 0, 0, 0.5], ["Sn", "2g", 0, 0.5, 0.868]], "relaxed_in": "r²SCAN", "starting_structure": "a calculated one from the Alexandria database"}, "ground_state": {"method": "r²SCAN", "program": "dft", "energy_above_hull_meV_per_atom": 47, "magnetic_order": "none"}, "notes_on_the_results": {"notes": ["By Löwdin's projections, Sn1's valence shell holds 1.44 s and 3.45 p electrons, of which the p orbital along the axis of Vzz holds 1.12 electrons, and the two across it 1.16 each on average; Sn2's valence shell holds 1.40 s and 3.25 p electrons, of which the p orbital along the axis of Vzz holds 1.11 electrons, and the two across it 1.07 each on average. These counts move charge from anions to cations, so they compare only between sites with like neighbours, and to about 0.03 electron. In our tests an imbalance of under 0.2 electron followed the gradient poorly. In a few test crystals an s electron was worth about +3.6 mm/s of shift, and a p electron −0.4."]}, "run_times": {"this_property": ["r²SCAN single point with electric field gradients (10 atoms, 2,250 k-points): 48 s on 16 vCPUs (AMD EPYC).", "r²SCAN single point with electric field gradients (10 atoms, 1,024 k-points): 64 s on 4 vCPUs (AMD EPYC).", "r²SCAN single point (10 atoms, 486 k-points): 53 s on 4 vCPUs (AMD EPYC).", "Together these used 21 vCPU-minutes."]}}